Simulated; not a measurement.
{"formula": "BaNi3(CO3)4", "space_group": "R32", "property": "effective masses", "method": {"name": "r²SCAN+U without spin–orbit coupling or phonons, as the bare bands' conductivity masses, averaged over each edge's carriers at 300 K", "program": "The DFT code and BoltzTraP2 26.3.1"}, "notes": ["A carrier's mass is the harmonic mean over directions.", "The distance to the next band is the least at one k-point, among the states within 0.1 eV of the edge.", "The moments are held in their order, which a real crystal may have lost at 300 K. Another order, even of nearly the same energy, can halve or double a heavy mass.", "These masses can depend strongly on the U, and with the same U two codes differed by a quarter in one of our tests. Real carriers in such a crystal may hop as small polarons, which are left out.", "The remaining notes are on the crystal's structure and ground state.", "In our tests on oxides of divalent Mn or Ni, the gap in r²SCAN with a U was mostly too narrow, by up to 1.8 eV.", "r²SCAN+U can choose the wrong magnetic order, or give one to a crystal that really has none."], "caution": "Some of these results are doubtful; see the notes after them.", "structure": {"cell": {"a": 9.6, "c": 8.046}, "sites": [["Ba", "3a", 0, 0, 0], ["Ni", "9d", 0.5484, 0, 0], ["C", "3b", 0, 0, 0.5], ["C", "9e", 0.4496, 0, 0.5], ["O", "9e", 0.5863, 0, 0.5], ["O", "9e", 0.8652, 0, 0.5], ["O", "18f", 0.0115, 0.2146, 0.2013]], "relaxed_in": "r²SCAN+U (U = 2.4 eV on Ni)", "starting_structure": "a calculated one from the Alexandria database"}, "values": {"electron_mass_mₑ": 5.5, "electron_masses_by_direction_mₑ": {"in the ab plane": 3.8, "along c": 41}, "electron_density_of_states_mass_mₑ": 5.8, "effective_density_of_conduction_states_at_300_K_per_cm3": 3.5e+20, "distance_to_the_next_conduction_band_of_its_spin_eV": 0.15, "hole_mass_mₑ": 3.2, "hole_masses_by_direction_mₑ": {"in the ab plane": 2.7, "along c": 5.1}, "hole_density_of_states_mass_mₑ": 3.1, "effective_density_of_valence_states_at_300_K_per_cm3": 1.4e+20, "distance_to_the_next_valence_band_of_its_spin_eV": 0.25}, "ground_state": {"method": "r²SCAN+U", "program": "dft", "energy_above_hull_meV_per_atom": 66, "magnetic_order": "antiferromagnetic"}, "notes_on_the_results": {"notes": ["The magnetic cell is twice as large as the crystal's primitive cell. That folds the bands, so the next band can be the same one, brought from another wavevector."], "on_the_method": {"known_error": "We have no test on magnets or on bands as narrow as its electrons' and holes', whose masses depend strongly on the functional and the U, and whose real carriers often hop as small polarons."}}, "run_times": {"this_property": ["r²SCAN+U single point with band energies, 7 runs (40 atoms, 108 k-points, spin-polarised): from 55 s (bands at 32 k-points) to 3.2 min (bands at 160 k-points) on 16 vCPUs (AMD EPYC), summing to 17 min.", "BoltzTraP2, band interpolation and Boltzmann transport (40 atoms, 20 bands, 191 irreducible k-points): 7 s on 4 vCPUs (AMD EPYC).", "Together these used 4.6 vCPU-hours."]}}